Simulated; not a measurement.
{"formula": "V5Cu", "space_group": "Cmmm", "property": "orbital make-up of the electronic states", "method": {"name": "r²SCAN, with Löwdin's projections of the states", "program": "our DFT code", "known_error": "In our tests on 61 crystals, our DFT code and VASP agreed within 0.05 eV on a centre and 1 point on a share nine times in ten, but another choice of orbitals often changes a share by 10 to 60% of itself, and typically moves a centre by 0.1 eV, or by 0.3 for an early metal's d and 0.7 for a metal's p."}, "notes": ["Our DFT code projects the states on free atoms' orbitals, made orthogonal by Löwdin's method, and our own script averages over energy, so counts and shares are approximate.", "A shell's centre is the mean energy of the middle 80% of its filled states, over all its element's atoms, and its marks are the means around their 10% and 90% points. Its count includes its share of the bonds, so a formally empty shell has one too.", "Energies are from the Fermi level, and states are counted down to −12 eV, or −17 for V 3d. A shell may have gaps between its marks, so its centre is a mean and needn't be a level. Weight in a distant band can pull a mark far out, and the centre too.", "Densities of states are of both spins, and are converged to about 5%, except beside narrow peaks and in dips. Those at the Fermi level are averaged over about 0.1 eV, so beside a steep edge they take in its tail.", "The rest of the states lies in shells that aren't named, such as most elements' outer s, or in no orbital, as between the atoms. Most metals' empty p shells aren't projected on, so their neighbours' counts and shares take in part of that weight.", "The remaining notes are on the crystal's structure and ground state.", "r²SCAN can give a metal moments that are too large, or that the real one lacks, and can choose the wrong order."], "values": {"filled_shells": {"V 3d": {"electrons_per_atom": 4.0, "centre_eV": -1.56, "lower_mark_eV": -3.4, "upper_mark_eV": -0.3}, "Cu 3d": {"electrons_per_atom": 9.6, "centre_eV": -3.61, "lower_mark_eV": -4.2, "upper_mark_eV": -2.2}}, "states_at_the_fermi_level_per_eV_per_atom": 0.91, "mean_states_per_eV_per_atom_in_ranges_from_the_fermi_level": {"−1.5 to 0 eV": 1.35, "−0.3 to 0 eV": 1.15, "0 to 0.3 eV": 0.94, "0 to 1.5 eV": 0.91}, "shares_at_the_fermi_level_percent": {"V 3d": 83, "Cu 3d": 3, "the rest": 14}, "states_at_the_fermi_level_per_eV_per_atom_of_its_element": {"V 3d": 0.91, "Cu 3d": 0.17}}, "structure": {"cell": {"a": 4.232, "b": 12.284, "c": 3.048}, "sites": [["V", "2a", 0, 0, 0], ["V", "4i", 0, 0.3283, 0], ["V", "4j", 0, 0.1635, 0.5], ["Cu", "2c", 0.5, 0, 0.5]], "relaxed_in": "r²SCAN", "starting_structure": "a calculated one from the Alexandria database"}, "ground_state": {"method": "r²SCAN", "program": "our DFT code", "energy_above_hull_meV_per_atom": 42, "magnetic_order": "antiferromagnetic"}, "notes_on_the_results": {"notes": ["Within 1.5 eV of the Fermi level the density of states, per eV and atom and averaged over about 0.1 eV, is highest (1.61) at −1.10 eV. It stays above half of that from −2.78 to +0.62 eV, which reaches beyond those 1.5 eV. Within 1.5 eV of the Fermi level it is lowest (0.72) at +0.95 eV."]}, "run_times": {"this_property": ["Our DFT code, r²SCAN single point with density of states (12 atoms, 9×9×9 k-mesh, 16×16×16 k-mesh for the density of states, spin-polarised): 2.4 min on 16 vCPUs (AMD EPYC)."]}}